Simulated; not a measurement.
{"film": "amorphous In–Zn oxide (In:Zn = 1:5)", "defect": "one H in an oxygen vacancy", "series": "Single H atoms in oxygen vacancies in amorphous In–Zn oxide (In:Zn = 1:5), from site to site", "method": "Plane-wave PAW DFT in our DFT code, at the one k-point (¼, ¼, ¼) and at the film's own fixed lattice. r²SCAN found the structures, with the middle of a smooth cutoff at 330 eV in the searches and then at 540 eV. HSE06, DD-PBE0 and HISS are single points at those structures, at 510 eV. DD-PBE0 has 1/ε∞ = 0.253 of exact exchange, by the film's calculated ε∞, and HISS is a double range-separated hybrid. An even number of electrons was relaxed without spin, and then tested for a lower magnetic state in r²SCAN, but in the hybrids only at saddles with a narrow gap. \"HSE06, relaxed\" is no single point, but has each structure converged again in HSE06. At each charge DFT relaxed starting structures about the site, and for a full shell that stayed there a learned potential proposed more. The lowest form at the site was taken, which needn't be the lowest in the cell. Where hops were searched, it then settled, step by step, into any lower minimum that it reaches with its electrons kept, either over less than 0.2 eV or, if that minimum is no hop away, by a way no higher than its lowest hop. Values are for the settled form unless they say otherwise. Only forms with the H on metal were searched, and a hydroxyl beside trapped electrons may lie lower. Further electrons count as the defect's if a metal within 4.2 Å of the H has a good share of them, so their trap may be a new bond beside it. Some starts at −1 moved metals or an O by 1 to 3 Å to make room for one, and how fast such a form arises is unknown. The learned potential followed up only the first round of those starts, and only where that gave a new or lower form. A formation energy has the Fermi level at the conduction edge, counts O from ½O₂ and H from ½H₂ at rest, and has Kumagai and Oba's correction for a charge's images. A level (q/q′) is the Fermi level at which those charges tie. Levels are counted from the same method's conduction edge in the perfect cell, with its atoms at rest, so a negative one is in the gap and a positive one in the band. That edge is at Γ, from a 2×2×2 mesh. Electrons that spread over more than a quarter of the atoms are the band's, and give no value. Atoms' shares and charges, lengths and harmonic wavenumbers are r²SCAN's. A free energy adds the ideal gas and three modes for each atom that comes or goes, and no other change in the film's vibrations or edges. To see whether the glass itself had relaxed, each full shell's form was undone, with any missing O put back in the best of up to 25 holes. A form one hop away wasn't, and may include such a gain. It's the end of one of the lowest few hops, and others may end lower. In, Ga and Zn count as bonded to O within 2.65, 2.35 and 2.5 Å, and to H within 2.45, 2.2 and 2.25. A bond to O is broken or made if it passes that by 0.15 Å on both sides. Coordinates are in Å from the O, the vacant site, the H or the middle of two H.", "film's_making": "The film is modelled by 6 cubic, periodic and stoichiometric cells of 150 atoms, with no surface and no hydrogen of their own. A learned potential cooled each from a melt, at 30 K/ps from 1,900 to 700 K, at no pressure. Most compositions were cooled more slowly, but those like this one then tend to crystallise. 2 more of this film's cells were dropped for beginning to crystallise. r²SCAN relaxed the cells to zero pressure, though a cube keeps a shear stress of about 1 GPa, and aged them: it put a vacancy (neutral, and +2) or a proton at each O, or a hydride beside each metal atom, relaxed, undid that and relaxed again, and kept any form that was over 0.04 eV lower with no O–O or metal–metal bond. A wider search can still find lower ones. A sputtered or ALD film isn't made so, and its structure may differ.", "known_errors": "At 34 sites r²SCAN's search was repeated with twice the effort and another seed. Of their 60 forms, 49 kept their energy within 0.05 eV. Seven came out lower, by up to 0.4 eV (about 30% of r²SCAN's gap), and four higher, by up to 0.75. Forms in five compositions were relaxed again in cells eight times as large, in r²SCAN at the lower cutoff and with no new search. Some bare vacancies then gave their electrons to the band, and fell by 0.4 to 1.5 eV (30% of r²SCAN's gap or more), so the small cell can hold forms that a film wouldn't. They were all three neutral ones whose filled level lay within 0.3 eV of the conduction edge, three of 13 from there to 0.7, and seven of nine at +1 within 0.6, but none of 13 deeper forms. With electrons kept at the defect, 39 levels moved by 0.05 eV (root mean square; 4% of that gap), and 81 formation energies by 0.06, but 20 others, in which more than five atoms move over 0.5 Å, by 0.18 (15%). At the same structures, 16 r²SCAN levels differed in VASP by 0.04 eV, and 40 formation energies by 0.07 (root mean squares; 3 and 5% of the gap). From each method's conduction edge, 29 levels lay on average 0.57 eV higher in r²SCAN than in the RPA with G₀W₀'s edge, and 0.40 higher in HSE06 (19 and 14% of G₀W₀'s gap). DD-PBE0's and HISS's differed from the RPA's by 2 and 5% of it (root mean squares), though their gaps are 17% wider. Those tests were made before starts that rearrange the film were added at −1. With about twice the starts, that form's energy then stayed within 0.05 eV at 11 of 16 sites, fell at two, by up to 0.7 eV (about half of r²SCAN's gap), and rose at three, by up to 0.5. In cells eight times as large, 20 forms with two electrons trapped beside one H were relaxed again too. Five of the nine whose filled level lay over r²SCAN's conduction edge or within 0.3 eV of it gave them to the band, but none of 11 deeper ones. With their electrons kept, their levels moved by 0.05 eV (root mean square; 3% of r²SCAN's gap). ", "lab_check": "We found no measured thermodynamic level or formation energy of this defect in an amorphous film, so those and their trends with composition are unchecked. In crystalline ZnO, r²SCAN makes H on an O site a shallow donor, as is observed. Five of hydrogen's harmonic wavenumbers in crystalline ZnO and In₂O₃ were 5.3% from measured ones in r²SCAN (root mean square, with the stretches' anharmonicity taken out), which just misses our bar of 5%. This defect's two were 8% low and 5% high. HSE06's gap of amorphous InGaZnO₄ is 21% under measured ones, and DD-PBE0's and HISS's are 8 to 9% over.", "cell": {"atoms": "In12 Zn60 O78", "side_Å": 12.22, "film's_density_g/cm³": 5.92}, "site": "cell 6, site 72 (In2Zn), an O that was chosen at random, apart from its cell's others", "that_O_in_the_perfect_film": {"its_metals_(and_how_many_O_each_has)": "Zn at 1.94 Å (4 O), In at 2.09 Å (6 O), In at 2.25 Å (6 O)", "Bader_charge_e": -1.28, "electron's_potential_energy_over_the_mean_at_O_eV": 0.43, "atoms_within_3.5_Å_xyz": "O 0.00 0.00 0.00; Zn -1.59 0.61 0.94; In 1.64 -1.02 0.78; In -0.75 -1.12 -1.81; Zn 0.98 2.29 1.01; O 0.75 -2.50 -0.94; O -1.93 0.61 -2.02; O -1.19 2.53 0.89; O 2.44 1.01 1.29; O 1.12 -0.59 -2.86; In 1.43 1.38 -2.43; Zn -0.55 -3.16 0.37; O -2.10 -2.40 -0.82; O -1.49 0.22 2.93; O -1.60 -2.43 1.80; Zn -1.60 2.86 -1.02; O 0.16 2.89 -1.96"}, "cell's_gap_eV": {"r²SCAN": 0.99, "HSE06": 2.12, "DD-PBE0": 2.84, "HISS": 3.03, "HSE06, relaxed": 2.14}, "calculated_static_permittivity_in_the_correction": 12.1, "charges": [{"charge": "+1", "starting_structures": "26", "hydrogen_is": "H on metal", "hydrogen": [{"nearest_O_Å": 2.667, "its_metals": "Zn at 1.74 Å (3 O), In at 2.00 Å (5 O)", "Bader_charge_e": -0.46}], "from_the_chosen_site_Å": 0.54, "film's_change": {"furthest_move": "In by 0.25 Å"}, "atoms_within_3.5_Å_xyz": "H 0.00 0.00 0.00; Zn -1.44 0.81 0.53; In 1.79 -0.82 0.34; O 0.86 -2.13 -1.36; In -0.64 -1.00 -2.47; O -1.33 0.45 2.51; O -0.96 2.69 0.41; O 2.49 1.24 0.76; Zn -0.43 -2.91 -0.08; O -1.47 -2.18 1.35; Zn 1.16 2.67 0.60; Zn -0.40 -1.30 2.72; O -1.67 0.80 -2.43; O 1.56 -1.15 2.46; O -1.93 -2.17 -1.29; Zn -3.02 -1.39 0.17; O -3.39 0.52 0.17", "H's_wavenumbers_cm⁻¹": [1309, 736, 614], "formation_energy_eV": {"r²SCAN": 2.59, "HSE06": 2.58, "DD-PBE0": 2.91, "HISS": 3.19, "HSE06, relaxed": 2.6}, "of_which_the_images'_correction_in_r²SCAN_eV": 0.13, "a_lower_form_one_hop_away": {"hop": "from H on metal to a hydroxyl", "barrier_in_r²SCAN_eV": 1.25, "formation_energy_eV": {"r²SCAN": 2.2, "HSE06": 2.02, "DD-PBE0": 2.35, "HISS": 2.77, "HSE06, relaxed": 2.05}}, "to_add_for_a_free_energy_eV": {"for its O, against 0.2 bar of O₂": {"100 °C": -0.37}, "for its H, against 0.05 bar of H₂": {"100 °C": 0.28, "250 °C": 0.4}, "note": "Those two gases can't be in equilibrium together. In H₂, water sets a far lower potential for O, which wasn't calculated."}}, {"charge": "0", "starting_structures": "7, of which 2 gave electrons to the conduction band", "hydrogen_is": "H on metal", "hydrogen": [{"nearest_O_Å": 2.818, "its_metals": "Zn at 1.67 Å (3 O), In at 2.22 Å (4 O)", "Bader_charge_e": -0.45}], "trapped_electrons": {"of_the_highest_filled_level": "Zn with 3 O has 19% (and gains 0.25 e), In with 4 O has 16% (and gains 0.42 e)", "closest_of_those_metals": "Zn–In at 2.79 Å, against 3.09 in the perfect film"}, "from_the_chosen_site_Å": 0.48, "film's_change": {"furthest_move": "O by 2.26 Å", "move_over_0.5_Å": "2 O", "bonds_broken": "2 In–O and 2 Zn–O", "bonds_made": "1 In–O and 3 Zn–O"}, "trapped_electrons'_Kohn–Sham_level_eV": {"r²SCAN": 0.14, "HSE06": -0.44, "DD-PBE0": -1.12, "HISS": -1.02, "HSE06, relaxed": -0.42}, "formation_energy_eV": {"r²SCAN": 5.35, "HSE06": 5.06, "DD-PBE0": 5.07, "HISS": 5.15, "HSE06, relaxed": 5.06}}, {"charge": "−1", "starting_structures": "74, of which 52 gave electrons to the conduction band, 2 went to another place or bonding and 3 trapped their charge elsewhere in the film", "hydrogen_is": "H on metal", "hydrogen": [{"nearest_O_Å": 2.567, "its_metals": "Zn at 1.85 Å (4 O), In at 1.87 Å (4 O), In at 2.45 Å (3 O)", "Bader_charge_e": -0.49}], "trapped_electrons": {"of_the_highest_filled_level": "In with 3 O has 19% (and gains 0.76 e), Zn with 3 O has 12% (and gains 0.29 e)", "closest_of_those_metals": "In–Zn at 3.00 Å, against 3.62 in the perfect film"}, "from_the_chosen_site_Å": 1.6, "film's_change": {"furthest_move": "In by 0.48 Å", "bonds_broken": "1 In–O"}, "atoms_within_3.5_Å_xyz": "H 0.00 0.00 0.00; Zn 0.23 1.12 1.46; In 0.52 0.19 -1.78; In 0.49 -1.95 1.39; O -0.76 1.83 -1.63; O 1.65 -0.15 1.97; O 2.46 0.40 -1.01; O -2.02 1.14 1.38; Zn -2.28 -0.79 1.50; Zn -2.38 1.67 -0.49; O 1.17 2.68 0.58; O 0.25 -1.79 -2.39; O -2.65 -0.74 -1.49; Zn 3.13 -0.59 0.57; O 2.29 -2.33 0.22; In -1.63 -2.56 -1.54", "H's_wavenumbers_cm⁻¹": [1396, 779, 704], "trapped_electrons'_Kohn–Sham_level_eV": {"r²SCAN": 0.28, "HSE06": -0.25, "DD-PBE0": -0.92, "HISS": -0.69, "HSE06, relaxed": -0.31}, "formation_energy_eV": {"r²SCAN": 5.08, "HSE06": 4.61, "DD-PBE0": 4.32, "HISS": 4.62, "HSE06, relaxed": 4.58}, "of_which_the_images'_correction_in_r²SCAN_eV": 0.1, "to_add_for_a_free_energy_eV": {"for its O, against 0.2 bar of O₂": {"100 °C": -0.37}, "for its H, against 0.05 bar of H₂": {"100 °C": 0.29}, "note": "Those two gases can't be in equilibrium together. In H₂, water sets a far lower potential for O, which wasn't calculated."}}], "level_(+1/−1)_from_the_conduction_edge_eV": {"r²SCAN": 1.25, "HSE06": 1.01, "DD-PBE0": 0.71, "HISS": 0.72, "HSE06, relaxed": 0.99}, "that_level_with_the_lower_forms_one_hop_away_eV": {"r²SCAN": 1.44, "HSE06": 1.3, "DD-PBE0": 0.98, "HISS": 0.92, "HSE06, relaxed": 1.27}, "stable_charge_at_the_conduction_edge,_before_any_hop": {"r²SCAN": "+1", "HSE06": "+1", "DD-PBE0": "+1", "HISS": "+1", "HSE06, relaxed": "+1"}, "those_methods_agree_on_it": true, "notes": ["At charge 0, in r²SCAN, HSE06 and relaxed HSE06, the highest filled level lies over the conduction edge or within 0.6 eV of it, so in a larger cell the band may take its electrons.", "At charge −1, in r²SCAN and HSE06, the highest filled level lies over the conduction edge or within 0.3 eV of it, so in a larger cell the band may take its electrons.", "At charge −1, a start whose charge was trapped further off, and so doesn't count as this defect's, lay 0.1 eV lower in the search."], "note_on_the_runs": "A run of rough relaxations has up to four, with the time of all and the steps of the longest.", "run_times": ["rough r²SCAN relaxations of a search, in our DFT code, 13 runs (150 atoms): 28 to 279 s each on 8 vCPUs (AMD EPYC).", "relaxations with a learned potential, and not DFT, 2 runs (150 atoms): 5 to 7 s each on one shared H100.", "rough r²SCAN relaxations of a search, in our DFT code, 33 runs (150 atoms): 62 to 2,240 s each on 4 vCPUs (AMD EPYC, Intel Xeon).", "r²SCAN relaxation and single point, in our DFT code, 4 runs (150 atoms): 115 to 578 s each on 8 vCPUs (AMD EPYC, Intel Xeon).", "single points in HSE06, DD-PBE0, HISS, with the search for lower states, in our DFT code, 2 runs (150 atoms): 521 to 672 s each on 16 vCPUs (AMD EPYC, Intel Xeon).", "HSE06 relaxation and single point, in our DFT code, 2 runs (150 atoms): 268 to 1,908 s each on 16 vCPUs (AMD EPYC, Intel Xeon).", "r²SCAN force constants by finite differences, in our DFT code, 3 runs (150 atoms): 160 to 395 s each on 8 vCPUs (Intel Xeon).", "single points in HSE06, DD-PBE0, HISS, with the search for lower states, in our DFT code, 2 runs (150 atoms): 56 to 141 s each on one H100.", "HSE06 relaxation and single point, in our DFT code, 2 runs (150 atoms): 33 to 50 s each on one H100.", "the molecule O₂ in each method, in our DFT code (2 atoms): 44 s on one H200.", "the molecule H₂ in each method, in our DFT code (2 atoms): 64 s on one H200.", "single points in r²SCAN, HSE06, DD-PBE0, HISS, with the search for lower states, in our DFT code (150 atoms): 3,629 s on 16 vCPUs (AMD EPYC).", "single points in HSE06, with the search for lower states, in our DFT code (150 atoms): 1,256 s on 16 vCPUs (AMD EPYC)."]}